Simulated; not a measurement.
{"material": "amorphous In₉₁W₉ oxide", "nominal_atomic_percent": {"In": 34.54, "O": 62.05, "W": 3.42}, "how_its_cells_were_made": "The learned potential PET-MAD-S 1.6 cooled 6 melts of about 98 atoms (starting temperature 3000 to 3800 K) at 66 to 84 K/ps, with its pressure corrected to DFT's, to 45% of their starting temperature, and then to 300 K in a few ps. VASP, in r²SCAN+rVV10 without spin, then relaxed each glass's atoms and volume at 0 K. Springs kept the hot anions from pairing. So fast a quench leaves more disorder than a real glass has, and the composition may really crystallise or unmix.", "cell": "Number 2 of 6. One cell's values scatter about the glass's.", "atoms_in_the_cell": {"In": 34, "O": 63, "W": 4}, "structure": {"method": "A learned potential's quench, last relaxed in r²SCAN+rVV10 by our DFT code.", "cubic_cell_side_angstrom": 11.07, "positions_angstrom": {"In": [[10.82, 0.32, 6.03], [3.07, 6.07, 5.03], [9.27, 2.28, 10.59], [0.98, 5.07, 10.74], [0.44, 3.11, 8.17], [8.71, 10.59, 8.95], [6.42, 6.3, 5.83], [6.61, 4.1, 9.4], [3.59, 5.61, 8.27], [5.5, 0.25, 9.17], [1.09, 2.33, 1.26], [9.82, 1.91, 3.49], [1.5, 9.67, 3.92], [3.47, 2.69, 9.92], [4.77, 0.68, 4.09], [0.85, 0.08, 9.57], [7.24, 0.65, 1.51], [7.28, 4.06, 3.16], [11.05, 8.03, 9.92], [7.56, 11.05, 5.89], [1.45, 8.66, 7.18], [8.57, 5.82, 0.65], [4.31, 8.26, 2.89], [4.04, 4.52, 1.88], [8.51, 3.39, 6.28], [9.23, 6.08, 8.23], [2.78, 1.02, 7.11], [3.42, 0.15, 1.38], [3.43, 8.42, 10.3], [2.04, 2.88, 4.34], [5.33, 2.99, 6.34], [9.56, 8.22, 5.89], [1.73, 7.31, 1.83], [10.48, 10.44, 1.39]], "O": [[4.8, 7.48, 4.95], [4.18, 10.02, 7.89], [10.24, 9.88, 10.36], [8.26, 9.29, 4.55], [6.32, 1.51, 5.19], [5.59, 10.02, 5.42], [5.63, 9.24, 10.01], [7.06, 5.98, 8.59], [3.0, 7.26, 6.96], [10.04, 6.2, 10.23], [10.17, 6.8, 4.17], [1.08, 5.08, 4.76], [8.41, 6.62, 6.4], [1.89, 1.8, 8.95], [0.07, 3.25, 10.58], [10.74, 7.6, 7.85], [2.57, 3.79, 0.5], [6.87, 6.91, 11.03], [7.89, 2.11, 2.82], [2.35, 7.66, 3.8], [1.75, 9.16, 9.3], [9.8, 4.15, 7.74], [4.21, 0.88, 10.62], [6.2, 8.95, 2.32], [10.14, 1.22, 8.93], [4.47, 1.87, 8.03], [8.52, 10.21, 2.12], [1.64, 7.02, 10.8], [7.63, 0.82, 10.52], [1.18, 10.79, 7.44], [3.61, 1.85, 5.39], [0.36, 3.2, 3.05], [0.52, 8.97, 2.18], [3.31, 9.11, 1.09], [7.25, 6.91, 3.75], [3.74, 6.56, 1.75], [3.46, 10.26, 3.37], [7.01, 11.03, 7.89], [4.57, 7.0, 9.45], [6.02, 4.29, 1.6], [9.6, 4.02, 4.6], [4.63, 4.31, 9.63], [8.06, 8.46, 9.07], [8.18, 4.02, 10.65], [1.79, 4.69, 8.76], [9.29, 10.14, 6.91], [5.83, 7.93, 7.35], [9.12, 1.49, 5.54], [0.28, 9.13, 5.5], [0.21, 0.38, 3.94], [2.93, 9.54, 5.75], [5.35, 0.69, 2.13], [3.53, 4.36, 3.91], [2.75, 1.85, 2.55], [6.84, 4.31, 5.18], [1.39, 0.34, 0.51], [1.03, 2.23, 6.26], [10.09, 1.42, 1.31], [8.87, 7.68, 1.69], [9.08, 4.84, 2.36], [7.01, 3.07, 7.67], [0.46, 5.61, 1.95], [4.56, 5.01, 6.51]], "W": [[10.68, 5.21, 3.62], [4.54, 8.96, 6.43], [7.8, 8.42, 2.93], [6.48, 7.67, 9.47]]}}, "density": {"method": "The volume that VASP's r²SCAN+rVV10 gave after the learned potential's quench.", "known_error": "It was 4% from the measured density (root mean square) in 45 oxide glasses and dense films.", "g_per_cm3": 6.91}, "thermal_conductivity": {"method": "Calculated by the harmonic theory of Allen and Feldman, in r²SCAN+rVV10 without spin, by our plane-wave PAW DFT code. That relaxed the cell's atoms again at its volume, to 0.003 eV/Å, and found its force constants by perturbation theory, at 500 eV and Γ. They were interpolated to 4×4×4 wavevectors, with the long-ranged forces of the Born charges. A mode's diffusivity sums its couplings to the others by the heat flux, and we gave that sum's delta function a Gaussian's standard deviation of 0.97 meV, which is four spacings of the lower half of the modes. The modes have Bose–Einstein statistics, and the structure is frozen at every temperature. Anharmonicity, the long free paths of sound waves, any electrons' heat and a film's interfaces are left out.", "known_error": "It usually reads low, and it failed its check on films. For about 55 bulk oxide glasses at room temperature, it gave a median 0.8 of the measured value, and 0.65 to 1.1 for eight in ten. About a quarter of those were measured as diffusivities, which we multiplied by our own heat capacities. For 19 oxide and nitride films the median was 0.8 too, but that range was 0.5 to 1.6, and it predicted the changes between one laboratory's films no better than assuming none. In–Zn and In–Ga–Zn oxides read 0.45 to 0.75, and no oxide of Hf or Zr could be checked. Other temperatures are nearly unchecked, and the cold values can be much lower still, as Si₃N₄'s was at 100 K.", "cautions": ["Some of these results are doubtful; see the notes after them."], "at_300_k_w_per_m_k": 0.737, "along_x_y_and_z_at_300_k_w_per_m_k": [0.782, 0.73, 0.698], "by_temperature_w_per_m_k": {"100 K": 0.435, "150 K": 0.558, "200 K": 0.641, "250 K": 0.698, "300 K": 0.737, "400 K": 0.784, "500 K": 0.809, "600 K": 0.824}, "notes_on_the_results": {"cautions": ["In this cell, some interpolated modes away from Γ are imaginary, and are left out."]}}, "dielectric_response": {"method": "Perturbation theory in r²SCAN+rVV10 by our DFT code, on a shifted 2×2×2 mesh, with the ions' part from the harmonic modes at Γ. One soft mode can dominate that part in a cell.", "known_error": "These weren't themselves checked against measurements. In 356 oxide cells both constants were a median 2% above those of a method in VASP, whose static constant erred by about 25% against measured oxides. That one was 1.6 to 1.8 times too high for five of nine films with much La or Zr, and only 0.4 to 0.6 of the four highest measured constants, those of Nb₂O₅, SrTa₂O₆, LaLuO₃ and a bismuth borate.", "electronic_dielectric_constant": 4.45, "static_dielectric_constant": 17.8, "mean_born_charges_e": {"In": 3.32, "O": -2.18, "W": 6.07}}, "run_times": ["r²SCAN+rVV10 relaxation, perturbation theory with a field and Allen–Feldman sums in our DFT code (101 atoms): 702 s on 16 vCPUs (AMD EPYC)."]}